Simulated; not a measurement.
{"formula": "NiSbTe", "space_group": "P2_1/c", "property": "optical response and colour of a metal", "method": {"name": "r²SCAN", "program": "dft", "known_error": "In our tests on 21 metals, its reflectance near 633 nm missed the measured one by 4 percentage points in the median, but by 19 to 28 in copper, TiN and AuAl₂, and in an earlier test by 38 in VN."}, "notes": ["The spectrum is that of independent particles, without local fields or spin–orbit coupling. The free electrons' damping isn't calculated, but taken as 0.1 eV. The transitions between bands are smeared by 0.1 eV, and their lifetimes, which would smooth peaks and dips, are left out.", "A reflectance is a flat surface's at normal incidence, and the colour is that of its mirror reflection in daylight. They and ε are means over polarisations. The film is free-standing and has that mean ε, and the sunlight is AM1.5G. The sphere is far smaller than the wavelength, and a value for a range is a mean over photon energy.", "The lowest plasmon is taken as the first energy at which ε₁ rises through zero with an ε₂ under 2, or under 5 if that zero is sharp. The strongest peak of energy loss can lie far higher. Over 8 eV ε₁ often grazes zero, so the plasmon can be many eV wide, and another zero could have counted. Its energy hasn't been tested against measurement."], "values": {"unscreened_plasma_energy_of_free_electrons_eV": 3.96, "least_unscreened_plasma_energy_over_polarisations_eV": 3.52, "polarisation_of_plasmon_and_onset": "in the direction in which the crystal conducts best", "lowest_plasmon_eV": 17.47, "interband_onset_eV": null, "reflectance_percent": {"450 nm": 57, "550 nm": 57, "633 nm": 56, "650 nm": 56}, "permittivity_at_633_nm": {"ε1": 3.3, "ε2": 27}, "interband_ε2": {"0.5 eV": 57, "0.75 eV": 29, "1 eV": 23, "1.25 eV": 24, "1.5 eV": 25, "2 eV": 26, "3 eV": 16, "5 eV": 7.0}, "colour_CIELAB": {"L*": 80, "a*": -1, "b*": 0, "C*": 1}, "sunlight_absorbed_by_an_opaque_piece_percent": 42, "daylight_through_a_10_nm_film_percent": 18, "width_of_hyperbolic_range_eV": 0.0, "absorption_of_a_small_sphere_in_water_um2_per_um3": {"400 to 700 nm": 13, "700 to 1350 nm": 5.2}, "mean_interband_ε2_from_800_to_2500_nm": 28}, "structure": {"cell": {"a": 6.615, "b": 6.316, "c": 6.609, "beta": 106.72}, "sites": [["Ni", "4e", 0.2501, 0.0022, 0.2472], ["Sb", "4e", 0.3664, 0.1383, 0.6345], ["Te", "4e", 0.1434, 0.6354, 0.357]], "relaxed_in": "r²SCAN", "starting_structure": "a calculated one from the Alexandria database"}, "ground_state": {"method": "r²SCAN", "program": "dft", "energy_above_hull_meV_per_atom": 26, "magnetic_order": "none"}, "notes_on_the_results": {"notes": ["The free electrons' plasma energy is 3.96 eV (4.3 along b, 4.1 at 31° from c and 3.5 at 48° from a). The plasmon is given for light polarised in the direction in which the crystal conducts best. That polarisation's ε₁ first rises through zero at 1.14 eV, but with an ε₂ of 19 that is too damped to count as a plasmon. The lowest zero that is sharp, or has little loss, is the plasmon at 17.47 eV.", "For light polarised in the direction in which the crystal conducts best, the ε₂ of the transitions between bands is already over 1 at 0.3 eV, the lowest energy that is looked at, so no onset is given. A clear window, in which it stays under 1 just above the plasmon, is looked for only where the plasmon lies under 5 eV.", "At 633 nm, depending on the polarisation, the reflectance runs from 55 to 58%, a contrast of 2 points by the unrounded values.", "The absorption of a small sphere of it in water has no strong, clear peak between 0.5 and 5 eV, but rises to 72 μm² per μm³ by 5 eV. The sphere's plasmon needs ε₁ near −3.5 and a small ε₂.", "From 5.58 eV to 5.96 eV, ε₁ is negative for one polarisation and positive for another, and that is the widest of several such stretches. But to count as hyperbolic it has to be larger in size than ε₂ in both, and no such range is 0.05 eV wide. Within that stretch it comes nearest at 5.80 eV, where ε is −5.0 + 5.1i at 35° from a and 0.57 + 5.9i at 52° from c."]}, "run_times": {"this_property": ["r²SCAN single point with independent-particle optics (12 atoms, 240 k-points, 120-point k-mesh for the optics, 195 bands, k·p interpolation between the k-points): 99 s on 16 vCPUs (Intel Xeon)."]}}